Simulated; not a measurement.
{"formula": "Tl2GaPuBr6", "space_group": "P2_1/c", "property": "electric field gradients and quadrupole couplings", "method": {"name": "r²SCAN+U (U = 1 eV on Pu)", "program": "dft", "known_error": "In our tests on 74 crystals, none a known magnet or with a U, 83 quadrupole couplings lay typically 10% from the measured ones, but small ones can be far off, and in four salts with nearly degenerate d orbitals Fe's Mössbauer splittings were mostly 1.6 to 3 times too large."}, "notes": ["The gradients are for atoms at rest. Vzz is the tensor's principal value of largest size. A coupling is the size of eQVzz/h, for the isotope's tabulated quadrupole moment Q (Stone, IAEA, INDC(NDS)-0833, 2021). A site's number counts its element's sites in the structure's order.", "Spin–orbit coupling is left out, which can move the gradients at and beside Tl and Pu. In our tests it moved some heavy elements' by next to nothing, and Bi's in Bi₂Se₃ by over half.", "We haven't compared a gradient at Tl with measurement, so the known error doesn't cover it.", "The gradients are those of the magnetic state, whose order, uneven filling of the orbitals or slight distortion can give a site a gradient or an asymmetry that the structure's symmetry forbids. Where it makes a site's atoms differ, the largest is given. An NQR line leaves out the hyperfine field of that order, which would split it.", "The remaining notes are on the crystal's structure and ground state.", "r²SCAN+U can choose the wrong magnetic order, or give one to a crystal that really has none."], "caution": "Some of these results are doubtful; see the notes after them.", "values": {"sites": {"Tl": {"Vzz_1e21_V_per_m2": 4.25, "asymmetry": 0.82}, "Ga": {"Vzz_1e21_V_per_m2": 0.76, "asymmetry": 0.2, "isotope": "69Ga", "quadrupole_coupling_size_MHz": 3.14, "highest_NQR_line_MHz": 1.58}, "Pu": {"Vzz_1e21_V_per_m2": null}, "Br1": {"Vzz_1e21_V_per_m2": 7.67, "asymmetry": 0.05, "Vzz_axis": "at 19° to its shortest bond (to Pu)", "isotope": "79Br", "quadrupole_coupling_size_MHz": 57.3, "highest_NQR_line_MHz": 28.6}, "Br2": {"Vzz_1e21_V_per_m2": 7.82, "asymmetry": 0.29, "Vzz_axis": "towards a neighbouring Pu", "isotope": "79Br", "quadrupole_coupling_size_MHz": 58.4, "highest_NQR_line_MHz": 29.6}, "Br3": {"Vzz_1e21_V_per_m2": -8.2, "asymmetry": 0.74, "Vzz_axis": "at 80° to its shortest bond (to Pu)", "isotope": "79Br", "quadrupole_coupling_size_MHz": 61.2, "highest_NQR_line_MHz": 33.3}}}, "structure": {"cell": {"a": 7.566, "b": 8.428, "c": 13.095, "beta": 121.98}, "sites": [["Tl", "4e", 0.2012, 0.0942, 0.7416], ["Ga", "2a", 0, 0, 0], ["Pu", "2d", 0.5, 0, 0.5], ["Br", "4e", 0.134, 0.1744, 0.4491], ["Br", "4e", 0.2713, 0.7032, 0.4358], ["Br", "4e", 0.3888, 0.0414, 0.255]], "relaxed_in": "r²SCAN+U (U = 1 eV on Pu)", "starting_structure": "a calculated one from the Alexandria database"}, "ground_state": {"method": "r²SCAN+U", "program": "dft", "energy_above_hull_meV_per_atom": 59, "magnetic_order": "ferromagnetic", "kind_of_order_is_decided_in_this_method": false}, "notes_on_the_results": {"notes": ["In 10²¹ V/m², Vzz comes out as +6.24 (asymmetry 0.42) at Pu. That isn't given as a value, since the f shell may be partly filled, and this calculation can't be relied on for which of its orbitals are filled.", "By Löwdin's projections, Br1's p orbital along the axis of Vzz holds 1.72 electrons, and the two across it 1.80 each on average; Br2's p orbital along the axis of Vzz holds 1.73 electrons, and the two across it 1.81 each on average; Br3's p orbital along the axis of Vzz holds 1.84 electrons, and the two across it 1.74 each on average. These counts move charge from anions to cations, so they compare only between sites with like neighbours, and to about 0.03 electron. In our tests an imbalance of under 0.2 electron followed the gradient poorly.", "Where the asymmetry is near 1, Vzz's sign and axis say little.", "The remaining notes are on the crystal's structure and ground state.", "The ground state's moments on plutonium are the spins alone, without the orbital moments that spin–orbit coupling brings. The real moments on plutonium, and their order, may be quite different, or they may vanish.", "The magnetic order is undecided, since the lowest states are too close to rank with confidence. The spins lie 7.6 Å or more apart and hardly couple, so they would be paramagnetic at all but the lowest temperatures.", "The electrons with a U may settle in several states, and this is the lowest that a search found in this cell."]}, "run_times": {"this_property": ["r²SCAN+U single point with electric field gradients (20 atoms, 60 k-points, spin-polarised): 74 s on 16 vCPUs (Intel Xeon).", "r²SCAN+U single point (20 atoms, 60 k-points, spin-polarised): 1.9 min on 16 vCPUs (Intel Xeon).", "Together these used 51 vCPU-minutes."]}}